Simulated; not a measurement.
{"formula": "Ca3LaP3", "space_group": "P2_13", "property": "Bader charges", "method": {"name": "r²SCAN, with Bader's analysis of the density", "program": "our DFT code", "known_error": "In our tests on over 100 crystals, our DFT code's and VASP's mean charges of an element differed by 0.01 e in the median, and by about 0.3 e at most, in perchlorates, where our DFT code's match a calculation with all the electrons."}, "notes": ["A Bader charge is not an oxidation state: in a salt it's usually smaller, and in an alloy it also counts how the atoms share the space.", "Our own script averages the atoms' charges, and gives any maximum of the density on a bond between two like atoms of a non-metal or metalloid to those atoms.", "The remaining notes are on the crystal's structure and ground state.", "The gap in r²SCAN is typically 20 to 30% too narrow, by our tests."], "structure": {"cell": {"a": 8.844}, "sites": [["Ca", "4a", 0.0648, 0.0648, 0.0648], ["Ca", "4a", 0.5688, 0.5688, 0.5688], ["Ca", "4a", 0.8123, 0.8123, 0.8123], ["La", "4a", 0.3151, 0.3151, 0.3151], ["P", "12b", 0.0002, 0.2501, 0.3761]], "relaxed_in": "r²SCAN", "starting_structure": "a calculated one from the Alexandria database"}, "values": {"mean_charges_e": {"Ca": 1.41, "La": 1.61, "P": -1.95}, "mean_basin_volumes_Å3": {"Ca": 14.3, "La": 22.6, "P": 35.8}}, "ground_state": {"method": "r²SCAN", "program": "our DFT code", "energy_above_hull_meV_per_atom": 0, "magnetic_order": "none"}, "run_times": {"this_property": ["Our DFT code, r²SCAN single point with Bader charges (28 atoms, 54 k-points): 52 s on 4 vCPUs (AMD EPYC)."]}}